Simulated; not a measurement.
{"formula": "NdPd2Ge2", "space_group": "I4/mmm", "property": "electric field gradients and quadrupole couplings", "method": {"name": "r²SCAN", "program": "our DFT code", "known_error": "In our tests on 74 crystals, 83 quadrupole couplings of various elements lay typically 10% from the measured ones, and within 25% four times in five, though small ones can be far off."}, "notes": ["The gradients are for atoms at rest. Vzz is the tensor's principal value of largest size. A coupling is the size of eQVzz/h, for the isotope's tabulated quadrupole moment Q (Stone, IAEA, INDC(NDS)-0833, 2021).", "The gradient at Pd is what is left of large parts that cancel. In our repeats of gradients over 0.3 × 10²¹ V/m² that passed our other checks, our DFT code's and VASP's sizes differed by over a quarter at 3 of 36 sites of Pd and 12 of 55 of Pt.", "In our tests on five metals of lanthanides with 4f in the core, each relaxed in both codes, our DFT code's and VASP's gradients at atoms other than the lanthanide and Pt differed by up to a quarter, and small ones and their asymmetries by more.", "Any hyperfine field from the 4f moments of Nd is left out.", "The remaining notes are on the crystal's structure and ground state.", "Nd is calculated as trivalent, with its 4f electrons held in the core, so their moment and levels are left out. Its PAW file is pslibrary's, regenerated with an added f projector that was set by agreement with VASP."], "caution": "Some of these results are doubtful; see the notes after them.", "structure": {"cell": {"a": 4.311, "c": 10.154}, "sites": [["Nd", "2a", 0, 0, 0], ["Pd", "4d", 0, 0.5, 0.25], ["Ge", "4e", 0, 0, 0.3781]], "relaxed_in": "r²SCAN", "starting_structure": "a calculated one from the Materials Project"}, "values": {"sites": {"Nd": {"Vzz_1e21_V_per_m2": null}, "Pd": {"Vzz_1e21_V_per_m2": 1.9, "asymmetry": 0.0, "isotope": "105Pd", "quadrupole_coupling_size_MHz": 30.2, "highest_NQR_line_MHz": 9.07}, "Ge": {"Vzz_1e21_V_per_m2": 5.89, "asymmetry": 0.0, "Vzz_axis": "along c (towards a neighbouring Ge)", "isotope": "73Ge", "quadrupole_coupling_size_MHz": 27.9, "highest_NQR_line_MHz": 4.65}}}, "ground_state": {"method": "r²SCAN", "program": "our DFT code", "energy_above_hull_meV_per_atom": 0, "magnetic_order_without_4f_moments": "none"}, "notes_on_the_results": {"notes": ["In 10²¹ V/m², Vzz comes out as −1.08 (asymmetry 0.00) at Nd. That isn't given as a value, since the 4f electrons are frozen as a round shell, which leaves out their own gradient.", "By Löwdin's projections, Ge's p orbital along the axis of Vzz holds 0.89 electrons, and the two across it 1.06 each on average. These counts move charge from anions to cations, so they compare only between sites with like neighbours, and to about 0.03 electron. In our tests an imbalance of under 0.2 electron followed the gradient poorly.", "At Pd, a coarser mesh of k-points may change the gradient by up to a quarter, or by 0.04 × 10²¹ V/m² where it is small.", "The remaining notes are on the crystal's structure and ground state.", "Learned potentials relaxed some other structures of this formula and put them higher, and DFT didn't calculate them, so one may still be lower."]}, "run_times": {"this_property": ["Our DFT code, r²SCAN single point with electric field gradients, 2 runs (5 atoms): 19 s (2,025 k-points) and 28 s (4,096 k-points) on 4 vCPUs (AMD EPYC).", "Our DFT code, r²SCAN single point (5 atoms, 972 k-points): 14 s on 4 vCPUs (AMD EPYC).", "Together these used 4.1 vCPU-minutes."]}}